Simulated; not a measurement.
{"formula": "YTa3O9", "space_group": "P2_1/m", "property": "orbital make-up of the electronic states", "method": {"name": "r²SCAN, with Löwdin's projections of the states", "program": "our DFT code", "known_error": "In our tests on 61 crystals, our DFT code and VASP agreed within 0.05 eV on a centre and 1 point on a share nine times in ten, but another choice of orbitals often changes a share by 10 to 60% of itself, and typically moves a centre by 0.1 eV, or by 0.3 for an early metal's d and 0.7 for a metal's p."}, "notes": ["Our DFT code projects the states on free atoms' orbitals, made orthogonal by Löwdin's method, and our own script averages over energy, so counts and shares are approximate.", "A shell's centre is the mean energy of the middle 80% of its filled states, over all its element's atoms, and its marks are the means around their 10% and 90% points. Its count includes its share of the bonds, so a formally empty shell has one too.", "What a shell has below the lowest energy that is counted, as in the 2s bands of N, O and F, is left out, so its count can be short.", "Energies are from the valence-band top, and states are counted down to −12 eV. A shell may have gaps between its marks, so its centre is a mean and needn't be a level. Weight in a distant band can pull a mark far out, and the centre too.", "The shares of the highest filled and the lowest empty state are means over any states that are degenerate with them. Those within 0.3 eV can differ, since a flatter band nearby can outweigh that state.", "The rest of the states lies in shells that aren't named, such as most elements' outer s, or in no orbital, as between the atoms. Most metals' empty p shells aren't projected on, so their neighbours' counts and shares take in part of that weight.", "The d shell of Y is wide enough to take in part of the neighbours' states, so its weight in the filled states can be too high.", "These states are calculated without spin–orbit coupling, which would split Ta 5d.", "The remaining notes are on the crystal's structure and ground state.", "In a wide-gap oxide of Ti, V, Nb, Ta, Mo or W, the gap in r²SCAN is typically 0 to 15% below the measured edge of absorption, by our tests."], "caution": "The crystal's structure or ground state is in some doubt; see the notes after the results.", "values": {"filled_shells": {"Y 4d": {"electrons_per_atom": 1.1, "centre_eV": -2.8, "lower_mark_eV": -4.7, "upper_mark_eV": -0.9}, "Ta 5d": {"electrons_per_atom": 2.3, "centre_eV": -3.55, "lower_mark_eV": -5.0, "upper_mark_eV": -1.4}, "O 2p": {"electrons_per_atom": 4.9, "centre_eV": -2.18, "lower_mark_eV": -4.5, "upper_mark_eV": -0.4}}, "shares_within_0.3_eV_of_the_valence_band_top_percent": {"O 2p": 95, "Ta 5d": 3, "the rest": 2}, "shares_within_0.3_eV_of_the_conduction_band_bottom_percent": {"Ta 5d": 91, "O 2p": 6, "Y 4d": 1, "the rest": 1}, "shares_of_the_highest_filled_state_percent": {"O 2p": 98, "the rest": 1}, "shares_of_the_lowest_empty_state_percent": {"Ta 5d": 94, "O 2p": 3, "Y 4d": 2, "the rest": 1}}, "structure": {"cell": {"a": 5.261, "b": 7.449, "c": 8.221, "beta": 92.45}, "sites": [["Y", "2e", 0.034, 0.25, 0.4351], ["Ta", "2a", 0, 0, 0], ["Ta", "4f", 0.4724, 0.0076, 0.6978], ["O", "2e", 0.0994, 0.25, 0.979], ["O", "2e", 0.3357, 0.25, 0.6546], ["O", "2e", 0.4232, 0.25, 0.3126], ["O", "4f", 0.148, 0.5641, 0.7844], ["O", "4f", 0.2589, 0.5428, 0.467], ["O", "4f", 0.3254, 0.556, 0.1196]], "relaxed_in": "r²SCAN", "starting_structure": "a calculated one from the Materials Project"}, "ground_state": {"method": "r²SCAN", "program": "our DFT code", "energy_above_hull_meV_per_atom": 1, "magnetic_order": "none"}, "notes_on_the_results": {"notes": ["The remaining notes are on the crystal's structure and ground state.", "Learned potentials relaxed some other structures of this formula and put them higher, and DFT didn't calculate them, so one may still be lower."]}, "run_times": {"this_property": ["Our DFT code, r²SCAN single point with density of states (26 atoms, 60 k-points, 616-point k-mesh for the density of states): 45 s on 16 vCPUs (AMD EPYC)."]}}